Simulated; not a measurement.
{"material": "amorphous SiO₂/largely crystalline HfO₂ with an oxide layer of 75% Ce and 25% Nb", "family": "dipole layers between amorphous silica and largely crystalline hafnia", "design": {"dopant": "Nb", "codopant": "Ce", "share": 75}, "added_cations_1e14_per_cm2": {"Ce": 5.44, "Nb": 1.81}, "method": "Learned potentials made this structure. NEP89 quenched the two films, and PET-MAD relaxed them, and then, with every mass set to 25 u, melted the middle of the stack at 5000 K, held it at 3200 K for 4.5 ps, cooled it to 1400 K in 9 ps and then to 100 K, and relaxed it. r²SCAN at 500 eV (PAW, Γ point, dipole correction) then relaxed it for up to 12 steps, towards 0.12 eV/Å. Atoms tagged 0 stayed where the potentials put them, and those tagged 2 moved as one body. The undoped stacks' and crystalline oxides' values were calculated beforehand in the DFT code, with the same PAW files. A threshold shift is the vacuum step of a blank, which is the same stack with a layer of HfO₂, less this stack's.", "check_against_measurements": "This method missed its check: for six elements, differences between mean shifts were 0.32 V off, where 0.25 was allowed and predicting no change gives 0.44. That supports a large change's direction, and not its size. The other quantities are unchecked. No measured shift was compared for Ce. No measured shift was compared for Nb.", "limits": "There is no silicon channel, gate metal or fixed charge, and the layer was put at the interface by hand. The potentials have no explicit long-range electrostatics. PET-MAD's energies favour large dipoles more than r²SCAN's do, so it probably exaggerates differences between layers. The slab's free faces can set its gap. The melt's height is fixed by an assumed volume for each oxide, which the added thickness mostly repeats.", "note": "This is one small glass. Its step scatters from glass to glass by 0.6 to 1.2 V, depending on the layer, so only the mean of many is a prediction. A state's shares are as the DFT code divides it among the atoms, and another division would give other shares.", "zero_of_the_shifts": "The blank only adds HfO₂ to HfO₂, which should shift nothing, yet its vacuum step lies 0.26 ± 0.05 V from that of the stack with no layer, for an unknown cause. So the zero of these shifts is unsure by about that much, and those from the blank were mostly more negative than the measured ones.", "threshold_shift_of_all_cells_V": {"mean": -0.548, "standard_error": 0.058, "cells": 121, "mean_from_the_stack_with_no_layer": -0.285}, "r2SCAN": {"vacuum_step_hafnia_less_silica_eV": -0.836, "slab_gap_eV": 1.488, "highest_filled_state_shares": {"O": 0.96, "Si": 0.0, "Hf": 0.04, "Ce": 0.0, "Nb": 0.0}, "lowest_empty_state_shares": {"O": 0.03, "Si": 0.0, "Hf": 0.0, "Ce": 0.97, "Nb": 0.0}, "threshold_shift_V": -0.84, "largest_force_left_eV_per_angstrom": 0.089, "dopants": {"Ce": {"effective_coordination_number": 4.6, "oxygen_bond_angstrom": 2.202, "share_of_its_oxygens_on_Si": 0.36, "share_of_its_oxygens_on_Hf": 0.4}, "Nb": {"effective_coordination_number": 5.69, "oxygen_bond_angstrom": 1.997, "share_of_its_oxygens_on_Si": 0.15, "share_of_its_oxygens_on_Hf": 0.62}}, "Si_O_Si_bridges": 40, "oxygens_on_one_Si": 16, "O_O_bonds": 0}, "structure_from_the_learned_potentials": {"cell_angstrom": [10.5, 10.5, 30.0], "elements": "O O O O Si O O Si Si Si O O Si O O O O Si Si O O O O O Si Si O Si O O O O O Si Si Si O Si Si Si Si O O O O O O Si O O O O O O O O O O Si Si Si O O Si O O Si O O O Si O O O Hf O O Hf O O O Hf O O Hf O Hf Hf O O O O Hf Hf Hf O O O Hf Hf O O O O O O O Hf Hf Hf Hf O O Hf Hf O O O O Hf O O Hf Hf O Hf O Hf O O O Hf O O O O O O Hf O O O O O O Ce O Ce O O O O O Ce O O Ce O O O O O Nb Ce Ce O O O Nb", "tags": "0100101111100111011011101001101010000000011100100110101000010000011011102121121212222122211211122112222222111111122211111211211212121212222212111111111111111111111111111", "positions_angstrom": [[6.782, 2.084, 7.638], [7.078, 6.191, 10.257], [2.41, 1.189, 8.436], [6.141, 0.869, 5.399], [7.059, 6.595, 15.596], [6.708, 7.78, 6.667], [6.646, 10.287, 16.619], [10.39, 2.043, 11.125], [0.046, 5.03, 9.971], [7.496, 9.142, 17.363], [3.014, 4.097, 12.555], [4.824, 8.987, 5.52], [7.979, 6.825, 7.085], [4.953, 2.279, 12.127], [2.706, 6.664, 12.822], [1.412, 5.335, 10.844], [10.348, 5.186, 8.32], [2.346, 0.528, 9.894], [8.376, 7.161, 10.024], [9.706, 1.882, 8.041], [1.378, 1.454, 10.76], [3.582, 8.722, 14.392], [9.593, 6.214, 10.507], [5.014, 4.557, 7.836], [5.163, 0.904, 11.306], [10.426, 5.354, 6.705], [1.465, 5.712, 6.253], [1.875, 5.296, 12.425], [2.018, 9.428, 9.581], [2.702, 5.34, 8.531], [6.071, 7.235, 14.465], [10.083, 3.88, 6.149], [10.167, 3.508, 10.426], [9.359, 0.531, 8.875], [7.016, 2.098, 6.026], [4.957, 0.007, 6.127], [5.346, 5.989, 5.577], [6.513, 0.741, 8.496], [1.21, 9.049, 8.159], [5.143, 7.518, 6.187], [9.977, 2.309, 6.494], [5.48, 7.608, 11.897], [0.239, 6.829, 15.763], [10.134, 1.971, 12.689], [9.336, 6.486, 6.21], [7.905, 10.429, 8.514], [3.746, 0.356, 10.679], [2.366, 6.455, 7.404], [0.948, 1.643, 6.16], [5.563, 10.214, 12.305], [6.109, 1.115, 10.012], [7.331, 5.355, 7.274], [0.674, 5.03, 13.454], [8.602, 1.874, 5.686], [4.061, 3.644, 10.149], [1.222, 7.476, 7.949], [6.362, 3.542, 5.625], [3.753, 7.246, 7.05], [2.174, 0.802, 6.84], [5.712, 6.237, 11.095], [5.979, 4.816, 6.555], [10.334, 9.829, 8.434], [5.356, 10.391, 7.724], [4.13, 4.898, 9.152], [1.809, 9.721, 6.811], [6.195, 5.607, 16.566], [4.364, 3.728, 11.762], [3.577, 0.885, 6.019], [9.387, 0.966, 10.413], [5.485, 4.892, 11.999], [3.672, 8.781, 17.404], [8.545, 7.534, 8.405], [7.686, 5.558, 22.775], [0.92, 9.563, 18.713], [2.434, 6.677, 23.072], [2.302, 6.83, 20.801], [0.91, 9.734, 15.542], [9.436, 1.425, 23.073], [9.294, 3.138, 15.146], [7.684, 8.084, 22.583], [2.248, 10.242, 12.962], [4.184, 4.093, 24.171], [4.176, 2.837, 22.588], [5.934, 8.05, 24.534], [2.434, 1.428, 23.073], [6.959, 9.037, 18.889], [5.936, 6.676, 23.066], [4.183, 9.342, 24.169], [2.437, 5.243, 24.601], [2.408, 7.77, 17.209], [7.743, 3.985, 18.693], [0.681, 8.083, 22.585], [7.732, 8.013, 20.404], [0.411, 8.353, 16.933], [5.974, 5.228, 18.614], [5.937, 5.242, 24.595], [0.682, 2.834, 22.59], [9.74, 1.342, 17.045], [8.502, 2.938, 17.039], [5.935, 1.426, 23.071], [9.435, 2.798, 24.543], [2.432, 8.05, 24.541], [5.934, 10.49, 24.598], [2.435, 10.492, 24.599], [4.184, 0.311, 22.779], [7.684, 2.834, 22.587], [3.981, 9.196, 18.954], [0.761, 3.052, 20.482], [7.662, 2.83, 20.464], [2.506, 0.277, 19.419], [4.336, 2.906, 20.35], [9.381, 4.836, 17.052], [0.286, 6.997, 18.705], [0.684, 9.339, 24.17], [7.685, 9.338, 24.168], [9.435, 10.488, 24.6], [8.022, 1.497, 18.83], [0.675, 4.256, 18.807], [5.906, 7.335, 21.016], [9.947, 5.162, 15.056], [9.483, 6.907, 20.915], [7.685, 0.309, 22.781], [3.999, 7.899, 20.505], [9.416, 5.429, 19.067], [9.434, 8.047, 24.537], [0.632, 8.214, 20.391], [5.987, 4.19, 20.455], [7.686, 4.092, 24.168], [5.992, 1.696, 20.975], [9.434, 5.241, 24.597], [2.475, 1.607, 20.973], [0.685, 4.09, 24.174], [2.597, 4.056, 20.422], [5.934, 2.801, 24.539], [9.383, 9.448, 20.257], [0.685, 0.307, 22.78], [0.687, 5.556, 22.781], [2.433, 2.801, 24.545], [9.437, 6.675, 23.068], [4.176, 8.086, 22.585], [9.481, 1.586, 20.871], [4.184, 5.56, 22.78], [2.374, 9.356, 20.831], [4.387, 6.473, 19.077], [9.126, 9.459, 17.58], [3.941, 6.655, 15.243], [9.433, 4.12, 20.631], [5.191, 1.358, 16.861], [8.23, 8.39, 11.057], [7.641, 6.471, 19.114], [8.217, 5.952, 14.648], [4.86, 8.018, 16.696], [4.209, 1.131, 14.978], [7.248, 8.817, 12.968], [7.725, 7.788, 16.482], [4.105, 1.424, 18.929], [2.526, 5.337, 18.524], [8.48, 10.042, 13.895], [1.566, 1.644, 14.824], [3.219, 10.265, 16.887], [4.551, 6.224, 9.959], [6.666, 2.68, 16.406], [9.638, 0.48, 18.963], [10.018, 1.101, 14.65], [3.448, 8.706, 12.26], [4.41, 3.92, 18.434], [0.797, 1.512, 19.1], [3.029, 5.26, 16.353], [2.622, 0.119, 14.836]]}, "structure_after_r2SCAN": {"cell_angstrom": [10.5, 10.5, 30.0], "elements": "O O O O Si O O Si Si Si O O Si O O O O Si Si O O O O O Si Si O Si O O O O O Si Si Si O Si Si Si Si O O O O O O Si O O O O O O O O O O Si Si Si O O Si O O Si O O O Si O O O Hf O O Hf O O O Hf O O Hf O Hf Hf O O O O Hf Hf Hf O O O Hf Hf O O O O O O O Hf Hf Hf Hf O O Hf Hf O O O O Hf O O Hf Hf O Hf O Hf O O O Hf O O O O O O Hf O O O O O O Ce O Ce O O O O O Ce O O Ce O O O O O Nb Ce Ce O O O Nb", "tags": "0100101111100111011011101001101010000000011100100110101000010000011011102121121212222122211211122112222222111111122211111211211212121212222212111111111111111111111111111", "positions_angstrom": [[6.782, 2.084, 7.638], [7.133, 6.191, 10.273], [2.41, 1.189, 8.436], [6.141, 0.869, 5.399], [7.263, 6.68, 15.503], [6.708, 7.78, 6.667], [6.998, 10.436, 16.471], [10.419, 2.061, 11.097], [0.076, 5.039, 9.96], [7.781, 9.252, 17.23], [3.068, 4.088, 12.534], [4.824, 8.987, 5.52], [7.979, 6.825, 7.085], [5.016, 2.292, 12.115], [2.809, 6.667, 12.723], [1.472, 5.33, 10.787], [10.348, 5.186, 8.32], [2.368, 0.536, 9.89], [8.418, 7.168, 10.018], [9.706, 1.882, 8.041], [1.406, 1.471, 10.744], [3.715, 8.778, 14.236], [9.654, 6.248, 10.504], [5.014, 4.557, 7.836], [5.196, 0.927, 11.281], [10.426, 5.354, 6.705], [1.465, 5.712, 6.253], [1.968, 5.305, 12.351], [2.034, 9.434, 9.579], [2.702, 5.34, 8.531], [6.264, 7.247, 14.339], [10.083, 3.88, 6.149], [10.186, 3.524, 10.412], [9.359, 0.531, 8.875], [7.016, 2.098, 6.026], [4.957, 0.007, 6.127], [5.346, 5.989, 5.577], [6.513, 0.741, 8.496], [1.21, 9.049, 8.159], [5.143, 7.518, 6.187], [9.977, 2.309, 6.494], [5.528, 7.63, 11.858], [0.458, 6.912, 15.646], [10.183, 2.017, 12.662], [9.336, 6.486, 6.21], [7.905, 10.429, 8.514], [3.797, 0.382, 10.62], [2.366, 6.455, 7.404], [0.948, 1.643, 6.16], [5.61, 10.224, 12.251], [6.152, 1.151, 10.006], [7.331, 5.355, 7.274], [0.766, 5.062, 13.363], [8.602, 1.874, 5.686], [4.088, 3.643, 10.142], [1.222, 7.476, 7.949], [6.362, 3.542, 5.625], [3.753, 7.246, 7.05], [2.174, 0.802, 6.84], [5.751, 6.248, 11.076], [5.979, 4.816, 6.555], [10.334, 9.829, 8.434], [5.356, 10.391, 7.724], [4.13, 4.898, 9.152], [1.809, 9.721, 6.811], [6.438, 5.721, 16.513], [4.42, 3.734, 11.746], [3.577, 0.885, 6.019], [9.409, 0.973, 10.411], [5.526, 4.911, 11.99], [3.947, 8.907, 17.232], [8.545, 7.534, 8.405], [8.015, 5.629, 22.617], [1.214, 9.668, 18.576], [2.763, 6.748, 22.914], [2.638, 6.931, 20.617], [1.114, 9.813, 15.404], [9.765, 1.496, 22.915], [9.486, 3.201, 15.07], [8.012, 8.155, 22.425], [2.376, 10.324, 12.841], [4.513, 4.164, 24.014], [4.505, 2.908, 22.431], [6.263, 8.12, 24.377], [2.762, 1.499, 22.915], [7.238, 9.142, 18.753], [6.265, 6.746, 22.909], [4.512, 9.413, 24.012], [2.766, 5.314, 24.444], [2.696, 7.879, 17.047], [8.022, 4.095, 18.603], [1.01, 8.154, 22.428], [8.051, 8.11, 20.254], [0.68, 8.427, 16.809], [6.283, 5.374, 18.568], [6.266, 5.312, 24.438], [1.011, 2.905, 22.433], [10.011, 1.427, 16.936], [8.741, 3.022, 16.966], [6.264, 1.497, 22.914], [9.764, 2.869, 24.386], [2.761, 8.121, 24.383], [6.263, 10.561, 24.44], [2.764, 10.563, 24.442], [4.513, 0.382, 22.622], [8.013, 2.905, 22.43], [4.288, 9.317, 18.771], [1.082, 3.132, 20.34], [7.956, 2.911, 20.328], [2.817, 0.376, 19.252], [4.646, 2.994, 20.21], [9.668, 4.893, 16.974], [0.617, 7.084, 18.57], [1.013, 9.41, 24.012], [8.014, 9.409, 24.011], [9.764, 10.559, 24.442], [8.316, 1.59, 18.701], [0.991, 4.355, 18.696], [6.229, 7.386, 20.836], [10.129, 5.225, 14.991], [9.81, 6.99, 20.76], [8.014, 0.38, 22.624], [4.326, 8.021, 20.344], [9.738, 5.514, 18.976], [9.762, 8.118, 24.38], [0.957, 8.309, 20.248], [6.29, 4.287, 20.373], [8.015, 4.163, 24.01], [6.301, 1.761, 20.802], [9.762, 5.312, 24.44], [2.804, 1.692, 20.809], [1.014, 4.161, 24.017], [2.905, 4.148, 20.306], [6.262, 2.872, 24.382], [9.692, 9.526, 20.106], [1.014, 0.378, 22.622], [1.015, 5.627, 22.624], [2.762, 2.872, 24.387], [9.765, 6.746, 22.91], [4.505, 8.157, 22.428], [9.813, 1.641, 20.7], [4.512, 5.631, 22.623], [2.702, 9.458, 20.673], [4.69, 6.64, 18.883], [9.414, 9.532, 17.441], [4.139, 6.726, 15.131], [9.747, 4.185, 20.512], [5.445, 1.435, 16.671], [8.278, 8.422, 11.017], [7.991, 6.6, 18.94], [8.411, 6.011, 14.573], [5.133, 8.198, 16.472], [4.447, 1.164, 14.786], [7.329, 8.885, 12.929], [7.934, 7.922, 16.304], [4.393, 1.555, 18.736], [2.836, 5.448, 18.443], [8.646, 10.063, 13.783], [1.758, 1.739, 14.729], [3.444, 10.386, 16.731], [4.589, 6.225, 9.941], [6.906, 2.795, 16.311], [9.958, 0.582, 18.845], [10.166, 1.128, 14.606], [3.501, 8.714, 12.149], [4.715, 4.079, 18.352], [1.116, 1.613, 18.933], [3.241, 5.328, 16.235], [2.806, 0.236, 14.695]]}, "run_times": ["melt and quench of 2 cells with the learned potential PET-MAD, 64 runs (169 atoms): 2,095 to 5,695 s each on 4 vCPUs (AMD EPYC, Intel Xeon).", "r²SCAN relaxation, 127 runs (169 atoms): 546 to 6,864 s each on 16 vCPUs (AMD EPYC, Intel Xeon).", "HSE06 single point, 4 runs (169 atoms): 672 to 1,962 s each on 16 vCPUs (AMD EPYC, Intel Xeon).", "r²SCAN relaxation, with no result as it passed its time limit: 21,604 s on 16 vCPUs (Intel Xeon)."]}